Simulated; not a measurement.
{"formula": "Bi2Cu(SeO3)4", "space_group": "P2_1/c", "property": "effective masses", "method": {"name": "r²SCAN without spin–orbit coupling or phonons, as the bare bands' conductivity masses, averaged over each edge's carriers at 300 K", "program": "The DFT code and BoltzTraP2 26.3.1", "known_error": "We have no test on magnets or on bands as narrow as its electrons' and holes', whose masses depend strongly on the functional, and whose real carriers often hop as small polarons."}, "notes": ["A carrier's mass is the harmonic mean over directions.", "The distance to the next band is the least at one k-point, among the states within 0.1 eV of the edge.", "A density-of-states mass is that of one band with both spins which would hold as many carriers.", "Spin–orbit coupling on its heavy atoms can change the masses markedly.", "The moments are held in their order, which a real crystal may have lost at 300 K. Another order, even of nearly the same energy, can halve or double a heavy mass.", "Values are capped at 50 mₑ. A heavier mass is only rough, and the interpolation's noise can make it far too light.", "The remaining notes are on the crystal's structure and ground state.", "r²SCAN can choose the wrong magnetic order, or give one to a crystal that really has none."], "caution": "Some of these results are doubtful; see the notes after them.", "structure": {"cell": {"a": 10.625, "b": 7.289, "c": 8.163, "beta": 110.78}, "sites": [["Bi", "4e", 0.4017, 0.1196, 0.2517], ["Cu", "2a", 0, 0, 0], ["Se", "4e", 0.1314, 0.1659, 0.3864], ["Se", "4e", 0.3096, 0.672, 0.3576], ["O", "4e", 0.0476, 0.1321, 0.8276], ["O", "4e", 0.1471, 0.1117, 0.1872], ["O", "4e", 0.2959, 0.2247, 0.4784], ["O", "4e", 0.3151, 0.6155, 0.5623], ["O", "4e", 0.408, 0.5158, 0.306], ["O", "4e", 0.42, 0.6441, 0.9172]], "relaxed_in": "r²SCAN", "starting_structure": "a calculated one from the Materials Project"}, "values": {"electron_mass_mₑ": 8.3, "electron_masses_by_direction_mₑ": {"along c": 5.1, "along b": 6.1, "normal to the bc plane": "over 50"}, "electron_density_of_states_mass_mₑ": 5.4, "effective_density_of_conduction_states_at_300_K_per_cm3": 3.2e+20, "conduction_bottom_at": "Γ", "distance_to_the_next_conduction_band_of_its_spin_eV": 0.04, "distance_to_the_conduction_bottom_of_the_other_spin_eV": 1.93, "hole_mass_mₑ": 6.7, "hole_masses_by_direction_mₑ": {"at 3° from c": 4.1, "along b": 5.7, "at 3° from the normal to the bc plane": 41}, "hole_density_of_states_mass_mₑ": 4.7, "effective_density_of_valence_states_at_300_K_per_cm3": 2.5e+20, "valence_top_at": "Γ", "distance_to_the_next_valence_band_of_its_spin_eV": 0.0, "distance_to_the_valence_top_of_the_other_spin_eV": 0.5}, "ground_state": {"method": "r²SCAN", "program": "dft", "energy_above_hull_meV_per_atom": 0, "magnetic_order": "ferromagnetic", "kind_of_order_is_decided_in_this_method": false}, "notes_on_the_results": {"notes": ["Electrons, whose edge lies at Γ: 5.12 mₑ along c, 6.13 along b and 220 normal to the bc plane, with a harmonic mean of 8.26. Their density-of-states mass, that of one band with both spins which would hold as many carriers as all their valleys do, is 5.41 mₑ. At the edge's own wavevector, the next band of its spin lies 0.30 eV higher. Among the states within 0.1 eV of the edge, that vertical distance falls to about 0.04 eV. The other spin's edge lies about 1.93 eV higher.", "The gap of these bands, 1.66 eV, is well under HSE06's, 3.82, but HSE06 can overstate the gaps of such compounds, so either may be the nearer.", "The remaining notes are on the crystal's structure and ground state.", "The magnetic order is undecided, since the lowest states are too close to rank with confidence.", "Without a U, the gap in r²SCAN of a compound with moments on an open d shell can be several times too narrow."]}, "run_times": {"this_property": ["r²SCAN single point with band energies, 7 runs (38 atoms, 72 k-points, spin-polarised): from 47 s (bands at 5 k-points) to 3.1 min (bands at 320 k-points) on 16 vCPUs (AMD EPYC), summing to 14 min.", "BoltzTraP2, band interpolation and Boltzmann transport (38 atoms, 5 bands, 388 irreducible k-points): 11 s on 4 vCPUs (AMD EPYC).", "Together these used 3.8 vCPU-hours."]}}